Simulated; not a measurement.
{"formula": "YCoRu2C", "space_group": "P4/mmm", "property": "Mössbauer parameters", "of": {"nucleus": "99Ru"}, "method": {"name": "r²SCAN", "program": "dft", "known_error": "In our tests its isomer shifts missed 11 measured ones by 0.06 mm/s on average, of a range of 1.9."}, "notes": ["The parameters are for atoms at rest. Velocities are for the γ ray of 89.4 keV. The coupling is eQVzz, for the excited level's tabulated quadrupole moment Q of +231 mb (Stone, IAEA, INDC(NDS)-0833, 2021).", "The hyperfine field rests on the calculated magnetic order, leaves out its orbital and dipolar parts, which can be as large, and isn't given as a value. In our tests on two oxides, with parallel spins, it was 0.9 and 2.9 times the measured one.", "The isomer shift is against Ru metal, from the density at the nucleus by a straight line that is fitted to the measured shifts of 11 sites. Four of those are complex ions, which we calculated in salts of our own choice. We haven't compared this nucleus's calculated couplings with measured ones.", "The gradients are those of the magnetic state, whose order, uneven filling of the orbitals or slight distortion can give a site a gradient or an asymmetry that the structure's symmetry forbids.", "The remaining notes are on the crystal's structure and ground state.", "r²SCAN puts the magnetic metals Cr, Fe and Co too low in energy beside many of their compounds, so one that has been made can seem unstable, most of all where that element is among its competing phases.", "r²SCAN can give a metal moments that are too large, or that the real one lacks, and can choose the wrong order."], "values": {"sites": {"Ru": {"isomer_shift_mm_per_s": -0.32, "quadrupole_coupling_mm_per_s": 0.51, "Vzz_1e21_V_per_m2": 6.55, "asymmetry": 0.78, "Vzz_axis": "along c", "contact_hyperfine_field_T": null}}}, "structure": {"cell": {"a": 4.161, "c": 3.918}, "sites": [["Y", "1a", 0, 0, 0], ["Co", "1c", 0.5, 0.5, 0], ["Ru", "2e", 0, 0.5, 0.5], ["C", "1d", 0.5, 0.5, 0.5]], "relaxed_in": "r²SCAN", "starting_structure": "a calculated one from the Alexandria database"}, "ground_state": {"method": "r²SCAN", "program": "dft", "energy_above_hull_meV_per_atom": 74, "magnetic_order": "antiferromagnetic"}, "notes_on_the_results": {"notes": ["At Ru the calculation gives a contact hyperfine field of zero.", "By Löwdin's projections, Ru's d orbitals hold 7.36 electrons, and dxy + dx²−y² − (dxz + dyz)/2 − dz² is −0.29, with z along the axis of Vzz. These counts move charge from anions to cations, so they compare only between sites with like neighbours, and to about 0.03 electron. A positive imbalance makes Vzz more positive, but uneven p orbitals, which aren't counted, often outweigh it."]}, "run_times": {"this_property": ["r²SCAN single point with electric field gradients, 2 runs (10 atoms, spin-polarised): 66 s (1,408 k-points) and 98 s (2,744 k-points) on 16 vCPUs (Intel Xeon).", "r²SCAN single point (10 atoms, 648 k-points, spin-polarised): 2.1 min on 4 vCPUs (Intel Xeon).", "Together these used 52 vCPU-minutes."]}}